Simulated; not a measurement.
{"formula": "Li5Ni3Mn2O10", "space_group": "P-1", "property": "orbital make-up of the electronic states", "method": {"name": "r²SCAN+U (U = 2.4 eV on Ni and 1.7 eV on Mn), with Löwdin's projections of the states", "program": "our DFT code", "known_error": "In our tests on eleven compounds of Cr to Ni, VASP's U, which acts on other orbitals than our DFT code's, gave the d states 1 to 9 points more of the valence edge, in one made the lowest empty state another band's, and moved the d states' centre up by up to 0.4 eV and the anion's p down by up to 0.6 in the five where those were compared, while another choice of orbitals often changes a share by 10 to 60% of itself."}, "notes": ["Our DFT code projects the states on free atoms' orbitals, made orthogonal by Löwdin's method, and our own script averages over energy, so counts and shares are approximate.", "A shell's centre is the mean energy of the middle 80% of its filled states, over all its element's atoms, and its marks are the means around their 10% and 90% points. Its count includes its share of the bonds, so a formally empty shell has one too.", "What a shell has below the lowest energy that is counted, as in the 2s bands of N, O and F, is left out, so its count can be short.", "Energies are from the valence-band top, and states are counted down to −12 eV. A shell may have gaps between its marks, so its centre is a mean and needn't be a level. Weight in a distant band can pull a mark far out, and the centre too.", "The U lowers the filled states of the shell that it acts on and raises the empty ones, so these figures depend on its size.", "The shares of the highest filled and the lowest empty state are means over any states that are degenerate with them. Those within 0.3 eV can differ, since a flatter band nearby can outweigh that state.", "The rest of the states lies in shells that aren't named, such as most elements' outer s, or in no orbital, as between the atoms. Most metals' empty p shells aren't projected on, so their neighbours' counts and shares take in part of that weight.", "The remaining notes are on the crystal's structure and ground state.", "In our tests on oxides, the gap in r²SCAN with a U missed measured ones by 0.5 eV on average, and was about as often too wide as too narrow.", "r²SCAN+U can choose the wrong magnetic order, or give one to a crystal that really has none."], "caution": "The crystal's structure or ground state is in some doubt; see the notes after the results.", "values": {"filled_shells": {"Ni 3d": {"electrons_per_atom": 8.2, "centre_eV": -3.05, "lower_mark_eV": -5.6, "upper_mark_eV": -1.0}, "Mn 3d": {"electrons_per_atom": 4.8, "centre_eV": -4.15, "lower_mark_eV": -6.2, "upper_mark_eV": -1.5}, "O 2p": {"electrons_per_atom": 5.1, "centre_eV": -3.08, "lower_mark_eV": -5.7, "upper_mark_eV": -0.9}}, "shares_within_0.3_eV_of_the_valence_band_top_percent": {"O 2p": 69, "Ni 3d": 26, "Mn 3d": 2, "the rest": 2}, "shares_within_0.3_eV_of_the_conduction_band_bottom_percent": {"O 2p": 64, "Ni 3d": 32, "Mn 3d": 1, "the rest": 3}, "shares_of_the_highest_filled_state_percent": {"O 2p": 72, "Ni 3d": 25, "Mn 3d": 1, "the rest": 2}, "shares_of_the_lowest_empty_state_percent": {"O 2p": 62, "Ni 3d": 34, "Mn 3d": 1, "the rest": 3}}, "structure": {"cell": {"a": 5.008, "b": 5.02, "c": 7.561, "alpha": 109, "beta": 101.34, "gamma": 100.74}, "sites": [["Li", "1a", 0, 0, 0], ["Li", "2i", 0.1074, 0.2122, 0.7155], ["Li", "2i", 0.2834, 0.5941, 0.0959], ["Ni", "1f", 0.5, 0, 0.5], ["Ni", "2i", 0.1951, 0.3937, 0.3964], ["Mn", "2i", 0.3996, 0.8002, 0.8055], ["O", "2i", 0.0712, 0.6142, 0.8428], ["O", "2i", 0.1793, 0.8089, 0.5664], ["O", "2i", 0.2803, 0.0102, 0.2651], ["O", "2i", 0.3686, 0.1759, 0.9586], ["O", "2i", 0.4498, 0.4262, 0.6581]], "relaxed_in": "r²SCAN+U (U = 2.4 eV on Ni and 1.7 eV on Mn)", "starting_structure": "a calculated one from the Materials Project"}, "ground_state": {"method": "r²SCAN+U", "program": "our DFT code", "energy_above_hull_meV_per_atom": 20, "magnetic_order": "antiferromagnetic"}, "notes_on_the_results": {"notes": ["The remaining notes are on the crystal's structure and ground state.", "The electrons with a U may settle in several states, and this is the lowest that a search found in this cell."]}, "run_times": {"this_property": ["Our DFT code, r²SCAN+U single point with density of states (40 atoms, 120 k-points, 576-point k-mesh for the density of states, spin-polarised): 11 min on 16 vCPUs (Intel Xeon)."]}}